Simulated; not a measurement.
{"film": "amorphous Ga–Zn oxide (Ga:Zn = 1:1)", "defect": "none", "method": "Plane-wave PAW DFT in VASP 6.6.1, with the potentials In_d, Ga_d_GW, Zn, O and H, at 450 eV, in a periodic amorphous cell of about 72 metal atoms, made self-consistent at the one k-point (¼, ¼, ¼). Each run begins with a rough one in PBEsol, which in a charged cell gives a BRMIX warning, as it starts from neutral atoms. Every run is a single point at a structure that r²SCAN relaxed in our DFT code, in a cell that a learned potential had quenched. The O K edge is the absorption of X-rays by one O's 1s electron, in the dipole approximation, as the mean of three polarisations. The cell is made self-consistent, without spin, with a whole 1s electron or half of one taken from that O and from the cell, in the meta-GGA r²SCAN or LAK. With that density held, the empty levels are found at four special k-points. A line's energy is its level, plus the cost in total energy of the whole hole in the same functional, plus one constant for each method, which puts crystalline ZnO's highest peak at 537.6 eV, the median of seven published spectra, which span 1.1 eV. Lines are Gaussians, 1 eV wide at half height, and there are no vibrations or excitations of a second electron. Everything is for 528 to 548 eV. The edge is where the cross-section first reaches 0.25 Mb, the mean energy is weighted by it, and a peak is a maximum that stands out by 3% of the highest. An initial-state shift is the depth of r²SCAN's 1s level with no hole, less the mean in the perfect cell. The O were drawn at random. In, Ga and Zn count as bonded to O within 2.65, 2.35 and 2.5 Å, and to H within 2.45, 2.2 and 2.25, and H to O within 1.3.", "film's_making": "The film is modelled by 8 cubic, periodic and stoichiometric cells of 162 atoms, with no surface and no hydrogen of their own. A learned potential cooled each from a melt, at 10 K/ps from 1,900 to 700 K, at no pressure. r²SCAN relaxed the cells to zero pressure, though a cube keeps a shear stress of about 1 GPa, and aged them: it put a vacancy (neutral, and +2) or a proton at each O, or a hydride beside each metal atom, relaxed, undid that and relaxed again, and kept any form that was over 0.04 eV lower with no O–O or metal–metal bond. A wider search can still find lower ones. A sputtered or ALD film isn't made so, and its structure may differ.", "known_errors": "At three sites in r²SCAN with a whole hole, a 3×3×3 mesh in place of the four k-points changed the cross-section by 1% on average, and moved the edge and peaks by at most 0.1 eV, though a faint peak can come or go. No larger cell was tried, and no second code has repeated a spectrum.", "lab_check": "Six measured peaks of crystalline β-Ga₂O₃, In₂O₃ and Mg(OH)₂ were compared with our nearest ones. On the scale that we had fixed beforehand, from the highest peaks of ZnO and MgO, r²SCAN's with a whole hole were 1.0 eV off on average, or 30% of the peaks' spacing, which misses our bar of 15%. That matched different peaks of MgO, so after seeing the spectra we set the scale here on ZnO alone. On it the miss is 0.5 eV (15%) with a whole hole in either functional, which is no fresh test. Half a hole does as well on the oxides, but gives no separate first peak in the hydroxide. The heights weren't checked, and we found no measured spectrum of a film like these or of a defect.", "series": "O K edges: perfect cells of amorphous Ga–Zn oxide (Ga:Zn = 1:1)", "cell": {"name": "cell 4", "atoms": "Ga36 Zn36 O90", "side_Å": 12.64, "film's_density_g/cm³": 5.17}, "atoms": [{"O": "atom 136", "neighbours_(and_how_many_O_each_metal_has)": "Ga at 1.80 Å (4 O), Ga at 1.88 Å (4 O), Zn at 1.95 Å (5 O)", "initial-state_shift_in_r²SCAN_eV": -0.05, "cross-section_in_Mb_at_every_0.5_eV_from_528_eV": {"r²SCAN, whole hole": "0.00 0.00 0.00 0.00 0.00 0.00 0.00 0.02 0.07 0.16 0.31 0.50 0.73 0.99 1.16 1.06 0.86 0.84 1.00 0.98 0.80 0.73 0.77 0.75 0.65 0.57 0.50 0.41 0.41 0.46 0.50 0.49 0.42 0.37 0.36 0.36 0.38 0.39 0.35 0.30 0.28"}, "peaks_in_eV_(and_Mb)": {"r²SCAN, whole hole": "535.0 (1.16), 537.2 (1.03), 539.2 (0.77), 543.2 (0.51)", "r²SCAN, half a hole": "535.4 (1.05), 537.2 (1.24), 539.3 (0.97), 542.8 (0.63)", "LAK, whole hole": "534.9 (1.16), 537.1 (0.99), 539.2 (0.72), 543.2 (0.47)"}, "edge_eV": {"r²SCAN, whole hole": 532.81, "r²SCAN, half a hole": 532.89, "LAK, whole hole": 532.81}, "mean_energy_eV": {"r²SCAN, whole hole": 538.98, "r²SCAN, half a hole": 539.42, "LAK, whole hole": 538.94}}, {"O": "atom 102", "neighbours_(and_how_many_O_each_metal_has)": "Ga at 1.99 Å (5 O), Zn at 2.00 Å (6 O), Zn at 2.04 Å (4 O), Ga at 2.05 Å (5 O)", "initial-state_shift_in_r²SCAN_eV": -0.85, "cross-section_in_Mb_at_every_0.5_eV_from_528_eV": {"r²SCAN, whole hole": "0.00 0.00 0.00 0.00 0.00 0.01 0.03 0.09 0.22 0.41 0.72 0.95 0.95 0.86 0.73 0.64 0.55 0.45 0.44 0.54 0.69 0.78 0.88 1.00 1.02 1.01 0.95 0.82 0.69 0.58 0.47 0.41 0.39 0.37 0.35 0.34 0.30 0.25 0.24 0.25 0.26"}, "peaks_in_eV_(and_Mb)": {"r²SCAN, whole hole": "533.7 (0.97), 539.9 (1.02)", "r²SCAN, half a hole": "533.9 (0.98), 540.6 (1.26)", "LAK, whole hole": "533.7 (0.94), 539.8 (0.97)"}, "edge_eV": {"r²SCAN, whole hole": 532.1, "r²SCAN, half a hole": 532.03, "LAK, whole hole": 532.07}, "mean_energy_eV": {"r²SCAN, whole hole": 538.91, "r²SCAN, half a hole": 539.28, "LAK, whole hole": 538.93}}, {"O": "atom 142", "neighbours_(and_how_many_O_each_metal_has)": "Ga at 1.85 Å (4 O), Ga at 1.85 Å (4 O), Zn at 2.21 Å (4 O), Zn at 2.36 Å (5 O)", "initial-state_shift_in_r²SCAN_eV": 0.1, "cross-section_in_Mb_at_every_0.5_eV_from_528_eV": {"r²SCAN, whole hole": "0.00 0.00 0.00 0.00 0.00 0.00 0.01 0.05 0.12 0.27 0.57 0.86 0.95 0.91 0.92 0.94 0.86 0.85 0.88 0.83 0.84 0.90 0.77 0.64 0.59 0.61 0.62 0.56 0.47 0.39 0.36 0.37 0.38 0.39 0.40 0.35 0.30 0.29 0.30 0.29 0.29"}, "peaks_in_eV_(and_Mb)": {"r²SCAN, whole hole": "533.9 (0.95), 535.3 (0.95), 536.9 (0.88), 538.4 (0.90), 540.9 (0.63), 544.8 (0.40)", "r²SCAN, half a hole": "535.2 (0.99), 538.5 (1.05), 540.6 (0.89), 544.4 (0.53)", "LAK, whole hole": "533.8 (0.90), 535.2 (0.91), 536.8 (0.88), 538.3 (0.87), 540.8 (0.61), 544.7 (0.40)"}, "edge_eV": {"r²SCAN, whole hole": 532.45, "r²SCAN, half a hole": 532.38, "LAK, whole hole": 532.34}, "mean_energy_eV": {"r²SCAN, whole hole": 538.66, "r²SCAN, half a hole": 539.1, "LAK, whole hole": 538.62}}, {"O": "atom 123", "neighbours_(and_how_many_O_each_metal_has)": "Ga at 1.88 Å (5 O), Zn at 1.91 Å (4 O), Zn at 1.98 Å (5 O), Zn at 2.34 Å (5 O)", "initial-state_shift_in_r²SCAN_eV": -0.19, "cross-section_in_Mb_at_every_0.5_eV_from_528_eV": {"r²SCAN, whole hole": "0.00 0.00 0.00 0.00 0.00 0.00 0.02 0.06 0.15 0.31 0.57 0.87 1.07 1.13 0.99 0.83 0.70 0.66 0.73 0.83 0.86 0.78 0.71 0.67 0.61 0.56 0.53 0.51 0.46 0.41 0.38 0.37 0.35 0.33 0.31 0.30 0.33 0.41 0.46 0.45 0.43"}, "peaks_in_eV_(and_Mb)": {"r²SCAN, whole hole": "534.3 (1.14), 537.9 (0.86), 547.1 (0.47)", "r²SCAN, half a hole": "534.7 (1.10), 537.8 (1.09), 541.0 (0.73)", "LAK, whole hole": "534.2 (1.07), 537.7 (0.85)"}, "edge_eV": {"r²SCAN, whole hole": 532.34, "r²SCAN, half a hole": 532.23, "LAK, whole hole": 532.23}, "mean_energy_eV": {"r²SCAN, whole hole": 538.78, "r²SCAN, half a hole": 539.08, "LAK, whole hole": 538.73}}, {"O": "atom 74", "neighbours_(and_how_many_O_each_metal_has)": "Ga at 1.84 Å (4 O), Ga at 1.85 Å (4 O), Ga at 2.01 Å (5 O)", "initial-state_shift_in_r²SCAN_eV": 0.28, "cross-section_in_Mb_at_every_0.5_eV_from_528_eV": {"r²SCAN, whole hole": "0.00 0.00 0.00 0.00 0.00 0.00 0.00 0.01 0.05 0.12 0.26 0.54 0.93 1.22 1.41 1.32 0.98 0.78 0.75 0.81 0.86 0.82 0.70 0.60 0.60 0.60 0.54 0.46 0.40 0.36 0.35 0.34 0.33 0.32 0.30 0.31 0.31 0.32 0.37 0.44 0.45"}, "peaks_in_eV_(and_Mb)": {"r²SCAN, whole hole": "535.1 (1.42), 538.1 (0.86)", "r²SCAN, half a hole": "535.5 (1.38), 538.1 (1.12)", "LAK, whole hole": "535.1 (1.41), 537.9 (0.81), 540.5 (0.59)"}, "edge_eV": {"r²SCAN, whole hole": 532.98, "r²SCAN, half a hole": 533.08, "LAK, whole hole": 532.97}, "mean_energy_eV": {"r²SCAN, whole hole": 538.74, "r²SCAN, half a hole": 539.19, "LAK, whole hole": 538.73}}, {"O": "atom 154", "neighbours_(and_how_many_O_each_metal_has)": "Ga at 1.79 Å (4 O), Zn at 1.96 Å (4 O), Zn at 1.99 Å (4 O)", "initial-state_shift_in_r²SCAN_eV": -0.53, "cross-section_in_Mb_at_every_0.5_eV_from_528_eV": {"r²SCAN, whole hole": "0.00 0.00 0.00 0.00 0.00 0.01 0.05 0.13 0.25 0.46 0.69 0.85 0.94 1.01 1.00 0.93 0.78 0.64 0.54 0.60 0.84 0.88 0.75 0.67 0.59 0.47 0.36 0.34 0.35 0.35 0.35 0.38 0.41 0.39 0.36 0.36 0.38 0.40 0.38 0.37 0.36"}, "peaks_in_eV_(and_Mb)": {"r²SCAN, whole hole": "534.7 (1.02), 538.3 (0.91), 544.0 (0.41), 546.4 (0.40)", "r²SCAN, half a hole": "535.2 (1.06), 538.3 (1.06), 543.6 (0.49)", "LAK, whole hole": "534.7 (0.97), 538.2 (0.89), 543.9 (0.41), 546.3 (0.38)"}, "edge_eV": {"r²SCAN, whole hole": 531.99, "r²SCAN, half a hole": 532.0, "LAK, whole hole": 531.89}, "mean_energy_eV": {"r²SCAN, whole hole": 538.57, "r²SCAN, half a hole": 538.91, "LAK, whole hole": 538.49}}, {"O": "atom 121", "neighbours_(and_how_many_O_each_metal_has)": "Ga at 1.81 Å (4 O), Zn at 1.92 Å (4 O), Ga at 1.95 Å (5 O)", "initial-state_shift_in_r²SCAN_eV": -0.1, "cross-section_in_Mb_at_every_0.5_eV_from_528_eV": {"r²SCAN, whole hole": "0.00 0.00 0.00 0.00 0.00 0.00 0.01 0.03 0.10 0.22 0.42 0.62 0.76 0.87 1.01 0.94 0.80 0.87 0.90 0.81 0.75 0.77 0.84 0.84 0.81 0.78 0.71 0.58 0.44 0.37 0.34 0.34 0.36 0.38 0.39 0.35 0.34 0.39 0.41 0.37 0.33"}, "peaks_in_eV_(and_Mb)": {"r²SCAN, whole hole": "535.1 (1.02), 536.8 (0.91), 539.2 (0.84), 544.8 (0.39), 546.8 (0.41)", "r²SCAN, half a hole": "535.0 (0.93), 537.1 (1.04), 540.6 (1.02), 544.5 (0.49), 546.5 (0.49)", "LAK, whole hole": "535.1 (0.96), 536.7 (0.90), 539.2 (0.80), 544.8 (0.39), 546.8 (0.40)"}, "edge_eV": {"r²SCAN, whole hole": 532.59, "r²SCAN, half a hole": 532.58, "LAK, whole hole": 532.54}, "mean_energy_eV": {"r²SCAN, whole hole": 539.03, "r²SCAN, half a hole": 539.48, "LAK, whole hole": 539.02}}, {"O": "atom 106", "neighbours_(and_how_many_O_each_metal_has)": "Ga at 1.84 Å (4 O), Zn at 1.90 Å (4 O), Zn at 1.92 Å (5 O)", "initial-state_shift_in_r²SCAN_eV": -0.08, "cross-section_in_Mb_at_every_0.5_eV_from_528_eV": {"r²SCAN, whole hole": "0.00 0.00 0.00 0.00 0.00 0.00 0.01 0.03 0.10 0.26 0.48 0.70 0.96 1.10 1.10 1.06 1.12 1.16 0.98 0.77 0.66 0.58 0.49 0.43 0.42 0.46 0.44 0.37 0.37 0.39 0.40 0.37 0.33 0.33 0.37 0.39 0.36 0.37 0.39 0.40 0.40"}, "peaks_in_eV_(and_Mb)": {"r²SCAN, whole hole": "534.7 (1.11), 536.3 (1.17), 540.6 (0.46)", "r²SCAN, half a hole": "536.3 (1.43), 544.9 (0.45)", "LAK, whole hole": "534.3 (1.08), 536.1 (1.11), 540.6 (0.46)"}, "edge_eV": {"r²SCAN, whole hole": 532.48, "r²SCAN, half a hole": 532.51, "LAK, whole hole": 532.36}, "mean_energy_eV": {"r²SCAN, whole hole": 538.64, "r²SCAN, half a hole": 539.01, "LAK, whole hole": 538.55}}], "mean_spectrum_of_those_atoms": {"cross-section_in_Mb_at_every_0.5_eV_from_528_eV": {"r²SCAN, whole hole": "0.00 0.00 0.00 0.00 0.00 0.00 0.02 0.05 0.13 0.28 0.50 0.74 0.91 1.01 1.04 0.96 0.83 0.78 0.78 0.77 0.79 0.78 0.74 0.70 0.66 0.63 0.58 0.51 0.45 0.41 0.39 0.39 0.37 0.36 0.35 0.34 0.34 0.35 0.36 0.36 0.35", "r²SCAN, half a hole": "0.00 0.00 0.00 0.00 0.00 0.01 0.03 0.08 0.16 0.28 0.43 0.59 0.73 0.88 0.99 1.00 0.95 0.92 0.93 0.95 0.96 0.94 0.89 0.87 0.86 0.83 0.77 0.68 0.61 0.55 0.52 0.49 0.47 0.46 0.43 0.41 0.41 0.42 0.41 0.40 0.40", "LAK, whole hole": "0.00 0.00 0.00 0.00 0.00 0.01 0.02 0.06 0.15 0.31 0.53 0.74 0.89 0.97 1.00 0.92 0.80 0.76 0.76 0.75 0.76 0.73 0.68 0.65 0.62 0.61 0.57 0.50 0.44 0.41 0.39 0.38 0.37 0.36 0.35 0.34 0.33 0.34 0.35 0.35 0.34"}, "peaks_in_eV_(and_Mb)": {"r²SCAN, whole hole": "534.9 (1.04)", "r²SCAN, half a hole": "535.2 (1.01), 538.0 (0.96)", "LAK, whole hole": "534.9 (1.00)"}, "edge_eV": {"r²SCAN, whole hole": 532.42, "r²SCAN, half a hole": 532.4, "LAK, whole hole": 532.34}, "mean_energy_eV": {"r²SCAN, whole hole": 538.79, "r²SCAN, half a hole": 539.18, "LAK, whole hole": 538.75}}, "run_times": ["r²SCAN ground state, with core levels and field gradients, in VASP (162 atoms): 352 s on 16 vCPUs (AMD EPYC).", "r²SCAN single point with a core hole, and its absorption at that density, in VASP, 8 runs (162 atoms): 1,029 to 2,626 s each on 16 vCPUs (AMD EPYC, Intel Xeon).", "r²SCAN single point with half a core hole, and its absorption at that density, in VASP, 8 runs (162 atoms): 1,093 to 2,256 s each on 16 vCPUs (AMD EPYC, Intel Xeon).", "LAK single point with a core hole, and its absorption at that density, in VASP, 8 runs (162 atoms): 1,558 to 1,982 s each on 16 vCPUs (AMD EPYC, Intel Xeon).", "LAK ground state, with core levels and field gradients, in VASP (162 atoms): 723 s on 16 vCPUs (AMD EPYC)."]}